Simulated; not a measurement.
{"formula": "CsGaSe3", "space_group": "P2_1/c", "property": "point defect", "of": {"defect": "N on Se's site", "site": ["Se", "4e", 0.0508, 0.6757, 0.8632]}, "method": {"name": "HSE06 supercell at one k-point, with the atoms held where r²SCAN+rVV10 left them after a search in PBEsol, and corrected for its size", "program": "VASP 6.6.1, with our DFT code for the band gap and the permittivities, and pydefect 0.10.1 for the correction"}, "notes": ["Only the nearest neighbours are listed, so longer bonds may be left out.", "The remaining notes are on the crystal's structure and ground state.", "The gap in r²SCAN+rVV10 is typically 20 to 30% too narrow, by our tests."], "caution": "Some of these results are doubtful; see the notes after them.", "structure": {"cell": {"a": 7.633, "b": 12.934, "c": 6.677, "beta": 105.87}, "sites": [["Cs", "4e", 0.2432, 0.0803, 0.2081], ["Ga", "4e", 0.321, 0.7268, 0.3588], ["Se", "4e", 0.0508, 0.6757, 0.8632], ["Se", "4e", 0.2112, 0.5747, 0.153], ["Se", "4e", 0.5025, 0.6702, 0.6908]], "relaxed_in": "r²SCAN+rVV10", "starting_structure": "a measured one from the Crystallography Open Database"}, "values": {"host_band_gap_eV": 2.73, "stable_charges": [0, -1], "transition_levels": [{"charges": "0/-1", "above_valence_band_eV": 1.69, "below_conduction_band_eV": 1.04}]}, "ground_state": {"method": "r²SCAN+rVV10", "program": "our DFT code", "energy_above_hull_meV_per_atom": 5, "magnetic_order": "none"}, "notes_on_the_results": {"notes": ["Charges from +1 to −1 were calculated, in a supercell of 60 atoms whose images lie 11.4 Å apart. There, at one mean-value k-point, away from Γ, VASP relaxed eleven defect structures with PBEsol, and then, with r²SCAN+rVV10, the best at each charge that the defect held. A relaxation stops, often at its first step in the second functional, once it is predicted to gain under 4 meV more in the first or 8 meV in the second, and that gain is counted. One that runs out of steps may have up to 50 meV left. The size correction (after Kumagai and Oba) uses a static permittivity of 6.8 to 10.6 by axis. Of three sites it is on the one that is lowest at a charge of −1, by 0.14 and 0.28 eV in PBEsol. Its other charges were started only there, and on another site its levels may differ.", "VASP then ran HSE06 on three of the defect's structures and on the perfect cell, with the atoms held. Those are the states that were stable in r²SCAN or might become so, and the hybrid hasn't tested any other charge. The valence-band top is the perfect cell's highest level, moved by r²SCAN's step from its k-point to the true top, and the gap of 2.7 eV is HSE06's by our DFT code.", "As the Fermi level rises through the gap, the defect's charge goes from 0 to −1. (0/−1) lies 1.69 eV above the valence-band top and 1.04 eV below the conduction-band bottom. No positive state was found to be stable in the gap (though the crossing (+1/0) lies only 0.12 eV inside the valence band).", "Counting from the valence-band top, the study from r²SCAN+rVV10's energies, in the same gap, has (0/−1) at 1.62 eV.", "At a charge of −1, it has 2 Se at 1.94 to 2.05 Å and 1 Ga at 1.95 Å, where Se had 1 Se at 2.38 Å and 1 Ga at 2.42 Å, and lies 0.9 Å off the site, and one Se atom has moved 1.0 Å towards the defect's site. At a charge of 0, with one unpaired electron and 71% of the atoms' spin on one N, it has 1 Se at 1.80 Å and 1 Ga at 1.92 Å, where Se had 1 Se at 2.38 Å and 1 Ga at 2.42 Å, and lies 0.8 Å off the site.", "At a charge of +1, HSE06 leaves a force of 1.1 eV/Å, net of any in the perfect cell, on an atom of a localised state that misses being stable by 0.12 eV, so that state might gain up to some tenths of an eV by relaxing.", "HSE06 often makes so wide a gap too narrow, by a few tenths of an eV or, in the widest, by over 2 eV, so levels may lie further from one edge or both than is given, and one just inside the true gap may be missed."], "on_the_method": {"known_error": "Only two deep acceptors' levels were checked, which were 0.06 and 0.13 eV deeper than measured."}}, "run_times": {"this_property": ["Our DFT code, r²SCAN single point (20 atoms, 20 k-points): 20 s on 4 vCPUs (AMD EPYC).", "Our DFT code, r²SCAN single point (20 atoms, 60 k-points): 9 s on 16 vCPUs (AMD EPYC).", "Our DFT code, r²SCAN single point with band energies, 4 runs (20 atoms): from 15 s (20 k-points, bands at 27 k-points) to 37 s (40 k-points, bands at 4 k-points) on 16 vCPUs, summing to 91 s.", "Our DFT code, HSE06 single point with band energies (20 atoms, 18 k-points, bands at 3 k-points): 3.3 min on 32 vCPUs (Intel Xeon).", "Our DFT code, r²SCAN DFPT Γ-point phonons, permittivity and Born charges with their ground state (20 atoms, 32 k-points, further k-points of its own for the field's response): 3.2 min on 16 vCPUs (Intel Xeon).", "pydefect, finite-size charge corrections, 12 runs: 2 to 3 s each on 4 vCPUs, summing to 29 s.", "Its runs, timed or not, include those on the perfect crystal, and the semilocal search for the defect's structures."]}}